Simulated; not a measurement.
{"material": "Mg(0001) on LaB₆(111) (calcium hexaboride structure)", "family": "metal films on borides", "design": {"metal": "Mg(0001)", "substrate": "LaB6(111)"}, "interface": "Mg(0001) on LaB₆(111) (calcium hexaboride structure)", "metal_structure": "hcp", "model": "A clean film on a clean face, at 0 K. It is strained to a common cell with at least six of its atoms to a layer, and never to a smaller one or a multiple of that, even where the two lattices match, so it usually meets the face at many different sites. The work of adhesion is the work to part them, or twice the metal's surface energy if that is less. The contact angle follows from it by the Young–Dupré equation.", "method": "r²SCAN+rVV10 with PAW at 450 eV, in the DFT code. The learned potential PET-MAD searched for the face's reconstruction and the film's placing, and DFT relaxed the lowest that it found, with the ceramic's lower half held and the film's outer layers rigid. There is no dipole correction. Each material's crystal and surface energy, and an insulator's band edges, were calculated once beforehand, and aren't among this design's timed runs.", "check_against_measurements": {"summary": "The work of adhesion was compared with published wetting, mostly read at second hand (Samsonov 1973, Passerone 2006 and 2007, and others). Nearly all is of liquid drops, whose works were divided by 0.78, the median ratio of the liquids' measured tensions to the calculated surface energies. On 18 pairs, changes were 1.21 J/m² off, against 1.36 for predicting none. All 18 were calculated to wet fully, though 13 were measured at over 90°, perhaps on oxidised faces. Each value is then twice the metal's surface energy, whatever the substrate. With one disputed pair, Cu on TiB₂, the method is no better than predicting no change. The height is unchecked. Those pairs are all on TiB₂, ZrB₂ and HfB₂, so the other borides are unchecked, as are films of Sb, Bi and compounds.", "properties": {"work of adhesion": {"bar": "missed, with an error in a change of 1.21 J/m² where at most 0.45 was allowed, and 55% of signs right where 80% were needed", "least_change_taken_as_resolved": "1.3 J/m²"}}}, "caution": "Some of these results are doubtful; see the notes after them.", "work_of_adhesion_J_per_m2": 1.22, "work_to_part_J_per_m2": 1.22, "work_to_part_before_sides_relax_J_per_m2": 2.03, "work_to_part_by_PET_MAD_J_per_m2": 1.06, "given_back_as_sides_relax_J_per_m2": {"film": 0.47, "ceramic": 0.34}, "contact_angle_degrees": 33, "metal_surface_energy_J_per_m2": 0.66, "ceramic_surface_energy_mean_of_both_faces_J_per_m2": 1.83, "first_layer_above_highest_ceramic_atom_angstrom": 1.8, "first_layer_to_nearest_ceramic_atom": {"Mg–B": {"least_angstrom": 2.39, "mean_angstrom": 2.51, "film_atoms": 13, "film_atoms_near_the_least": 13, "near_means_within_angstrom": 0.35}, "Mg–La": {"least_angstrom": 3.32, "mean_angstrom": 3.55, "film_atoms": 13, "film_atoms_near_the_least": 9, "near_means_within_angstrom": 0.35}}, "in_the_top_angstrom_of_a_cell_of_the_bare_face": "6 B and 1 La", "area_angstrom2": 119.1, "film_principal_strains": [0.0217, 0.0217], "angle_as_laid_between_film_shortest_in_plane_bond_and_face_shortest_repeat_degrees": 13.9, "k_mesh": [3, 3, 1], "crystals": ["LaB₆ is indexed in Pm-3m, with a = 4.147 Å, as DFT relaxed it. It started from the Crystallography Open Database's entry 2104747, which PET-MAD relaxed first."], "structure_relaxed_by_PET_MAD": {"cell_angstrom": [[5.864, 10.158, 0.0], [-11.729, 0.0, 0.0], [0.0, 0.0, 28.862]], "elements": ["B", "B", "B", "B", "B", "B", "B", "B", "B", "B", "B", "B", "La", "La", "La", "La", "B", "B", "B", "B", "B", "B", "B", "B", "B", "B", "B", "B", "B", "B", "B", "B", "B", "B", "B", "B", "B", "B", "B", "B", "La", "La", "La", "La", "B", "B", "B", "B", "B", "B", "B", "B", "B", "B", "B", "B", "B", "B", "B", "B", "B", "B", "B", "B", "B", "B", "B", "B", "La", "La", "La", "La", "B", "B", "B", "B", "B", "B", "B", "B", "B", "B", "B", "B", "B", "B", "B", "B", "B", "B", "B", "B", "B", "B", "B", "B", "La", "La", "La", "La", "B", "B", "B", "B", "B", "B", "B", "B", "B", "B", "B", "B", "Mg", "Mg", "Mg", "Mg", "Mg", "Mg", "Mg", "Mg", "Mg", "Mg", "Mg", "Mg", "Mg", "Mg", "Mg", "Mg", "Mg", "Mg", "Mg", "Mg", "Mg", "Mg", "Mg", "Mg", "Mg", "Mg", "Mg", "Mg", "Mg", "Mg", "Mg", "Mg", "Mg", "Mg", "Mg", "Mg", "Mg", "Mg", "Mg", "Mg", "Mg", "Mg", "Mg", "Mg", "Mg", "Mg", "Mg", "Mg", "Mg", "Mg", "Mg", "Mg"], "positions_angstrom": [[-2.124, 4.613, 5.5], [0.809, 9.692, 5.5], [-7.988, 4.613, 5.5], [-5.056, 9.692, 5.5], [0.0, 0.933, 5.501], [2.933, 6.012, 5.501], [-5.864, 0.933, 5.501], [-2.932, 6.012, 5.501], [2.125, 4.612, 5.502], [5.057, 9.691, 5.502], [-3.74, 4.612, 5.502], [-0.808, 9.691, 5.502], [-2.932, 1.693, 5.956], [-0.0, 6.772, 5.956], [-8.797, 1.693, 5.956], [-5.865, 6.772, 5.956], [-0.872, 3.889, 6.272], [2.061, 8.968, 6.272], [-6.736, 3.889, 6.272], [-3.804, 8.968, 6.272], [-0.0, 2.379, 6.272], [2.932, 7.458, 6.272], [-5.865, 2.379, 6.272], [-2.932, 7.458, 6.272], [0.872, 3.889, 6.273], [3.804, 8.968, 6.273], [-4.992, 3.889, 6.273], [-2.06, 8.968, 6.273], [0.881, 2.876, 7.732], [3.814, 7.955, 7.732], [-4.983, 2.876, 7.732], [-2.051, 7.955, 7.732], [-0.0, 4.404, 7.731], [2.932, 9.483, 7.731], [-5.865, 4.404, 7.731], [-2.933, 9.483, 7.731], [-0.882, 2.877, 7.731], [2.05, 7.955, 7.731], [-6.747, 2.877, 7.731], [-3.815, 7.955, 7.731], [0.002, 10.155, 8.316], [-2.93, 5.076, 8.316], [-5.863, 10.155, 8.316], [-8.795, 5.076, 8.316], [-3.812, 2.201, 8.723], [-0.88, 7.28, 8.723], [-9.677, 2.201, 8.723], [-6.744, 7.28, 8.723], [-2.932, 0.677, 8.723], [-0.0, 5.756, 8.723], [-8.797, 0.677, 8.723], [-5.864, 5.756, 8.723], [-2.052, 2.201, 8.723], [0.88, 7.28, 8.723], [-7.917, 2.201, 8.723], [-4.984, 7.28, 8.723], [-2.055, 1.184, 10.174], [0.877, 6.268, 10.163], [-7.919, 1.182, 10.166], [-4.983, 6.267, 10.164], [-2.929, 2.708, 10.169], [-0.002, 7.782, 10.163], [-8.8, 2.711, 10.168], [-5.865, 7.783, 10.171], [-3.805, 1.18, 10.172], [-0.873, 6.264, 10.162], [-9.672, 1.184, 10.174], [-6.744, 6.267, 10.165], [0.013, 3.378, 10.822], [2.942, 8.463, 10.861], [-5.854, 3.376, 10.768], [-2.928, 8.463, 10.852], [-0.882, 0.499, 11.175], [2.047, 5.603, 11.168], [-6.744, 0.484, 11.155], [-3.794, 5.6, 11.151], [-2.917, 4.075, 11.15], [-0.001, 9.124, 11.165], [-8.811, 4.08, 11.156], [-5.868, 9.132, 11.18], [-4.979, 0.482, 11.16], [-2.044, 5.595, 11.158], [-10.849, 0.498, 11.178], [-7.931, 5.605, 11.158], [-2.027, 4.572, 12.608], [0.9, 9.62, 12.615], [-7.913, 4.579, 12.589], [-4.97, 9.633, 12.627], [-0.002, 1.024, 12.621], [2.931, 6.13, 12.626], [-5.86, 1.006, 12.584], [-2.919, 6.124, 12.613], [2.036, 4.578, 12.615], [4.963, 9.633, 12.623], [-3.809, 4.576, 12.582], [-0.899, 9.625, 12.613], [-2.93, 1.75, 12.998], [-0.002, 6.757, 12.928], [-8.752, 1.732, 12.962], [-5.856, 6.71, 12.947], [-0.856, 3.861, 13.588], [2.061, 8.967, 13.664], [-6.706, 3.869, 13.488], [-3.803, 8.951, 13.645], [-0.01, 2.406, 13.565], [2.945, 7.464, 13.694], [-5.862, 2.406, 13.476], [-2.941, 7.464, 13.645], [0.876, 3.876, 13.629], [3.799, 8.988, 13.685], [-5.007, 3.87, 13.499], [-2.066, 8.98, 13.679], [-11.759, 10.261, 14.8], [-8.917, 10.12, 15.797], [-11.74, 13.499, 15.682], [-2.938, 10.22, 15.795], [-5.914, 10.138, 14.826], [-8.884, 15.07, 14.8], [1.516, 17.67, 15.763], [-4.586, 12.692, 15.748], [-5.993, 15.134, 15.739], [-7.336, 17.772, 15.771], [-2.843, 15.128, 14.82], [-10.261, 7.518, 15.781], [-7.288, 7.537, 15.801], [-11.066, 9.718, 18.032], [-7.652, 10.546, 18.338], [-9.954, 12.768, 18.07], [-14.173, 8.832, 18.342], [-4.565, 11.223, 18.304], [-6.774, 13.553, 18.189], [-9.02, 15.861, 18.014], [-1.511, 12.104, 18.052], [-3.702, 14.548, 18.047], [-5.962, 16.766, 18.341], [-0.542, 15.317, 18.083], [-2.86, 17.685, 18.357], [-5.568, 8.204, 18.329], [-12.719, 10.255, 20.8], [-9.561, 11.036, 20.8], [-11.816, 13.38, 20.8], [-4.148, 9.474, 20.8], [-6.403, 11.818, 20.8], [-8.659, 14.162, 20.8], [0.815, 16.506, 20.8], [-3.245, 12.599, 20.8], [-5.501, 14.943, 20.8], [-7.756, 17.287, 20.8], [-2.343, 15.724, 20.8], [-10.463, 7.911, 20.8], [-7.305, 8.692, 20.8], [-10.914, 9.734, 23.362], [-7.756, 10.515, 23.362], [-10.012, 12.86, 23.362], [-14.072, 8.953, 23.362], [-4.599, 11.297, 23.362], [-6.854, 13.641, 23.362], [-9.11, 15.985, 23.362], [-1.441, 12.078, 23.362], [-3.696, 14.422, 23.362], [-5.952, 16.766, 23.362], [-0.539, 15.204, 23.362], [-2.794, 17.548, 23.362], [-5.501, 8.171, 23.362]]}, "structure_relaxed_by_DFT": {"cell_angstrom": [[5.864, 10.158, 0.0], [-11.729, 0.0, 0.0], [0.0, 0.0, 28.862]], "elements": ["B", "B", "B", "B", "B", "B", "B", "B", "B", "B", "B", "B", "La", "La", "La", "La", "B", "B", "B", "B", "B", "B", "B", "B", "B", "B", "B", "B", "B", "B", "B", "B", "B", "B", "B", "B", "B", "B", "B", "B", "La", "La", "La", "La", "B", "B", "B", "B", "B", "B", "B", "B", "B", "B", "B", "B", "B", "B", "B", "B", "B", "B", "B", "B", "B", "B", "B", "B", "La", "La", "La", "La", "B", "B", "B", "B", "B", "B", "B", "B", "B", "B", "B", "B", "B", "B", "B", "B", "B", "B", "B", "B", "B", "B", "B", "B", "La", "La", "La", "La", "B", "B", "B", "B", "B", "B", "B", "B", "B", "B", "B", "B", "Mg", "Mg", "Mg", "Mg", "Mg", "Mg", "Mg", "Mg", "Mg", "Mg", "Mg", "Mg", "Mg", "Mg", "Mg", "Mg", "Mg", "Mg", "Mg", "Mg", "Mg", "Mg", "Mg", "Mg", "Mg", "Mg", "Mg", "Mg", "Mg", "Mg", "Mg", "Mg", "Mg", "Mg", "Mg", "Mg", "Mg", "Mg", "Mg", "Mg", "Mg", "Mg", "Mg", "Mg", "Mg", "Mg", "Mg", "Mg", "Mg", "Mg", "Mg", "Mg"], "positions_angstrom": [[-2.124, 4.613, 5.5], [0.809, 9.692, 5.5], [-7.988, 4.613, 5.5], [-5.056, 9.692, 5.5], [0.0, 0.933, 5.501], [2.933, 6.012, 5.501], [-5.864, 0.933, 5.501], [-2.932, 6.012, 5.501], [2.125, 4.612, 5.502], [5.057, 9.691, 5.502], [-3.74, 4.612, 5.502], [-0.808, 9.691, 5.502], [-2.932, 1.693, 5.956], [-0.0, 6.772, 5.956], [-8.797, 1.693, 5.956], [-5.865, 6.772, 5.956], [-0.872, 3.889, 6.272], [2.061, 8.968, 6.272], [-6.736, 3.889, 6.272], [-3.804, 8.968, 6.272], [-0.0, 2.379, 6.272], [2.932, 7.458, 6.272], [-5.865, 2.379, 6.272], [-2.932, 7.458, 6.272], [0.872, 3.889, 6.273], [3.804, 8.968, 6.273], [-4.992, 3.889, 6.273], [-2.06, 8.968, 6.273], [0.881, 2.876, 7.732], [3.814, 7.955, 7.732], [-4.983, 2.876, 7.732], [-2.051, 7.955, 7.732], [-0.0, 4.404, 7.731], [2.932, 9.483, 7.731], [-5.865, 4.404, 7.731], [-2.933, 9.483, 7.731], [-0.882, 2.877, 7.731], [2.05, 7.955, 7.731], [-6.747, 2.877, 7.731], [-3.815, 7.955, 7.731], [0.002, 10.155, 8.316], [-2.93, 5.076, 8.316], [-5.863, 10.155, 8.316], [-8.795, 5.076, 8.316], [-3.812, 2.201, 8.723], [-0.88, 7.28, 8.723], [-9.677, 2.201, 8.723], [-6.744, 7.28, 8.723], [-2.932, 0.677, 8.723], [0.0, 5.756, 8.723], [-8.797, 0.677, 8.723], [-5.864, 5.756, 8.723], [-2.052, 2.201, 8.723], [0.88, 7.28, 8.723], [-7.917, 2.201, 8.723], [-4.984, 7.28, 8.723], [-2.048, 1.184, 10.17], [0.878, 6.266, 10.161], [-7.914, 1.182, 10.165], [-4.982, 6.264, 10.163], [-2.928, 2.714, 10.166], [-0.0, 7.786, 10.16], [-8.799, 2.716, 10.167], [-5.866, 7.788, 10.17], [-3.812, 1.182, 10.169], [-0.878, 6.268, 10.158], [-9.678, 1.182, 10.172], [-6.748, 6.266, 10.164], [0.005, 3.387, 10.706], [2.939, 8.475, 10.712], [-5.859, 3.388, 10.672], [-2.942, 8.469, 10.716], [-0.883, 0.507, 11.154], [2.043, 5.606, 11.145], [-6.747, 0.487, 11.131], [-3.798, 5.604, 11.127], [-2.912, 4.075, 11.127], [0.0, 9.124, 11.143], [-8.81, 4.079, 11.132], [-5.87, 9.132, 11.161], [-4.978, 0.487, 11.135], [-2.045, 5.605, 11.133], [-10.846, 0.5, 11.154], [-7.928, 5.61, 11.134], [-2.022, 4.576, 12.573], [0.9, 9.625, 12.583], [-7.911, 4.581, 12.556], [-4.968, 9.634, 12.597], [0.002, 1.034, 12.588], [2.93, 6.14, 12.587], [-5.863, 1.013, 12.552], [-2.923, 6.13, 12.578], [2.038, 4.579, 12.584], [4.959, 9.64, 12.597], [-3.809, 4.576, 12.551], [-0.903, 9.626, 12.579], [-2.943, 1.76, 12.931], [-0.006, 6.758, 12.885], [-8.75, 1.74, 12.918], [-5.862, 6.699, 12.914], [-0.851, 3.877, 13.564], [2.058, 8.972, 13.634], [-6.704, 3.877, 13.454], [-3.804, 8.956, 13.62], [-0.006, 2.413, 13.536], [2.938, 7.47, 13.658], [-5.865, 2.412, 13.441], [-2.94, 7.467, 13.615], [0.874, 3.886, 13.596], [3.794, 8.993, 13.656], [-5.007, 3.871, 13.463], [-2.066, 8.977, 13.642], [-11.78, 10.278, 14.807], [-8.929, 10.158, 15.784], [-11.752, 13.516, 15.64], [-2.959, 10.202, 15.773], [-5.906, 10.14, 14.834], [-8.887, 15.058, 14.816], [1.516, 17.68, 15.754], [-4.612, 12.694, 15.736], [-5.979, 15.138, 15.722], [-7.354, 17.769, 15.75], [-2.83, 15.147, 14.834], [-10.264, 7.559, 15.762], [-7.306, 7.594, 15.789], [-11.016, 9.713, 18.098], [-7.649, 10.515, 18.32], [-9.954, 12.766, 18.047], [-14.154, 8.842, 18.328], [-4.585, 11.222, 18.295], [-6.806, 13.554, 18.167], [-9.044, 15.884, 18.068], [-1.516, 12.082, 18.033], [-3.731, 14.498, 18.101], [-5.965, 16.762, 18.335], [-0.566, 15.318, 18.064], [-2.864, 17.638, 18.351], [-5.556, 8.201, 18.33], [-12.722, 10.251, 20.771], [-9.564, 11.032, 20.771], [-11.82, 13.376, 20.771], [-4.151, 9.47, 20.771], [-6.407, 11.814, 20.771], [-8.662, 14.158, 20.771], [0.811, 16.502, 20.771], [-3.249, 12.595, 20.771], [-5.504, 14.939, 20.771], [-7.76, 17.283, 20.771], [-2.347, 15.72, 20.771], [-10.467, 7.907, 20.771], [-7.309, 8.688, 20.771], [-10.918, 9.73, 23.334], [-7.76, 10.511, 23.334], [-10.016, 12.856, 23.334], [-14.076, 8.949, 23.334], [-4.602, 11.293, 23.334], [-6.858, 13.637, 23.334], [-9.113, 15.981, 23.334], [-1.444, 12.074, 23.334], [-3.7, 14.418, 23.334], [-5.956, 16.762, 23.334], [-0.542, 15.2, 23.334], [-2.798, 17.544, 23.334], [-5.504, 8.167, 23.334]]}, "notes_on_the_results": {"warnings": ["The first layer's atoms have moved sideways against one another by 1.0 Å in rms, so that layer has turned or rearranged under the rest of the film, and the results are for that structure. In PET-MAD this placing takes 1.06 J/m² to part, against a median of 0.97 for all 16.", "The ceramic's top, from which the height is taken, is at its highest B, and 0.27 Å above the bare face's. Of the atoms in its outer 1 Å, 9 of 24 B have risen by 0.15 to 0.27 Å. The rest have kept their heights within 0.1 Å."]}, "run_times": ["search of a film's placings with PET-MAD (164 atoms): 138 s on 16 vCPUs (Intel Xeon).", "r²SCAN+rVV10 relaxation of a slab, 5 runs (52 to 164 atoms): 34 to 1,105 s each on 16 vCPUs (AMD EPYC)."]}